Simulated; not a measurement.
{"formula": "La3AuZn2", "space_group": "P4/mmm", "property": "Bader charges", "method": {"name": "r²SCAN, with Bader's analysis of the density", "program": "our DFT code", "known_error": "In our tests on over 100 crystals, our DFT code's and VASP's mean charges of an element differed by 0.01 e in the median, and by about 0.3 e at most, in perchlorates, where our DFT code's match a calculation with all the electrons."}, "notes": ["Sites are numbered by element in the order of the structure's list, and are given only where an element's atoms differ by 0.05 e or more.", "A Bader charge is not an oxidation state: in a salt it's usually smaller, and in an alloy it also counts how the atoms share the space.", "Our own script averages the atoms' charges, and gives any maximum of the density on a bond between two like atoms of a non-metal or metalloid to those atoms.", "Electrons between the atoms, as in an electride, count as an atom's unless the density has a maximum there.", "The values leave out spin–orbit coupling."], "values": {"mean_charges_e": {"La": 1.25, "Au": -1.54, "Zn": -1.11}, "charges_of_unlike_sites_e": {"La1": 1.12, "La2": 1.32}, "mean_basin_volumes_Å3": {"La": 24.7, "Au": 31.5, "Zn": 26.9}}, "structure": {"cell": {"a": 3.78, "c": 11.157}, "sites": [["La", "1a", 0, 0, 0], ["La", "2g", 0, 0, 0.3324], ["Au", "1d", 0.5, 0.5, 0.5], ["Zn", "2h", 0.5, 0.5, 0.1605]], "relaxed_in": "r²SCAN", "starting_structure": "a calculated one from the Alexandria database"}, "ground_state": {"method": "r²SCAN", "program": "our DFT code", "energy_above_hull_meV_per_atom": 14, "magnetic_order": "none"}, "run_times": {"this_property": ["Our DFT code, r²SCAN single point with Bader charges (6 atoms, 588 k-points): 20 s on 4 vCPUs (AMD EPYC)."]}}